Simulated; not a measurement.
{"formula": "Cu3NiCl8", "space_group": "C2/m", "property": "magnetic ground state among collinear orders", "method": {"name": "r²SCAN+U+rVV10 (U = 3 eV on Cu and 2.4 eV on Ni)", "program": "dft", "known_error": "On oxides and halides with a U in our tests, it told rightly whether a magnet has a net moment or is an antiferromagnet in 158 of 184, missed measured ordered moments by 0.3 μB on average, and gave an order to 10 of 11 that really have none. Its competing phases and elements may have used any of our builds. Put on one zero, their energies agreed within 0.13 meV per atom in nine of ten, but about one magnetic run in fifty ended in another state."}, "notes": ["The moments are spins alone, and a site's is that within a sphere whose radius is about 0.4 of its atom's shortest bond.", "A label such as Cu1 counts that element's sites, in the structure's order.", "In our tests on five chlorides and bromides, the gap in r²SCAN with a U was up to 1.5 eV too narrow.", "Where Cu is beyond divalent, the gap and the moments can be false: r²SCAN with a U gave both to LaCuO₃, whose films are paramagnetic metals (Wang et al., arXiv:2504.07369, 2025)."], "caution": "Some of these results are doubtful; see the notes after them.", "structure": {"cell": {"a": 12.853, "b": 6.697, "c": 6.822, "beta": 123.15}, "sites": [["Cu", "2a", 0, 0, 0], ["Cu", "4e", 0.25, 0.25, 0], ["Ni", "2b", 0, 0.5, 0], ["Cl", "4i", 0.2604, 0, 0.2373], ["Cl", "4i", 0.2664, 0, 0.7786], ["Cl", "8j", 0.0052, 0.2425, 0.2416]], "relaxed_in": "r²SCAN+U+rVV10 (U = 3 eV on Cu and 2.4 eV on Ni)", "starting_structure": "a calculated one from the Alexandria database"}, "values": {"magnetic_order": "antiferromagnetic", "kind_of_order_is_decided_in_this_method": true, "net_moment_μB_per_formula_unit": 0.0, "site_moments_μB": {"Cu1": [0.58, -0.58], "Cu2": [0.6, -0.6], "Ni": [1.67, -1.67], "Cl1": [0.16, -0.16], "Cl2": [0.2, -0.2], "Cl3": [0.13, -0.13]}, "list_of_orders": [{"order": "the ground state's order (spins opposed in none of the Cu1–Ni pairs at 3.35 Å, none of the Cu1–Cu2 pairs at 3.62 Å, none at 5.96 Å, all at 6.00 Å and all of the Cu1–Ni pairs at 6.31 Å)", "energy_meV_per_magnetic_atom": -2.4}, {"order": "parallel spins", "energy_meV_per_magnetic_atom": 0}, {"order": "spins opposed in none of the Cu1–Ni pairs at 3.35 Å, half of the Cu1–Cu2 pairs at 3.62 Å, half at 5.96 Å, half at 6.00 Å and none of the Cu1–Ni pairs at 6.31 Å", "energy_meV_per_magnetic_atom": 0.5}, {"order": "spins opposed in all of the Cu1–Ni pairs at 3.35 Å, all of the Cu1–Cu2 pairs at 3.62 Å, all at 5.96 Å, none at 6.00 Å and none of the Cu1–Ni pairs at 6.31 Å", "energy_meV_per_magnetic_atom": 3.4}, {"order": "Cu opposed to Ni (spins opposed in all of the Cu1–Ni pairs at 3.35 Å, none of the Cu1–Cu2 pairs at 3.62 Å, none at 5.96 Å, none at 6.00 Å and all of the Cu1–Ni pairs at 6.31 Å)", "energy_meV_per_magnetic_atom": 10.7}]}, "ground_state": {"method": "r²SCAN+U+rVV10", "program": "dft", "energy_above_hull_meV_per_atom": 16}, "notes_on_the_results": {"notes": ["By their coarse meshes of k-points, the list's energies can be several meV off.", "Spins are parallel out to 3.62 Å, and opposed in half of the Cu1–Cu2 pairs at 5.97 Å and in half of the Cu2–Ni pairs at 5.97 Å. The spins form alternating (001) layers, 5.7 Å apart.", "This is the lowest state found from 24 collinear starts. The list's distances and energies, per Cu or Ni atom, are from rougher runs with fewer k-points, on the structure relaxed from parallel spins. With the two compared states relaxed and with the full k-points, this state lies 2.6 meV per Cu or Ni atom below parallel spins. The list leaves out further states, from +2.8 up.", "The electrons with a U may settle in several states, and this is the lowest that a search found in this cell."]}}